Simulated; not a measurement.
{"formula": "Mg3MnPd12", "space_group": "P4/mmm", "property": "plasma frequency and Fermi velocity", "method": {"name": "r²SCAN", "program": "The DFT code and BoltzTraP2 26.3.1", "known_error": "In our tests on 28 metals, its plasma frequencies missed the measured ones by 13% in the median and were mostly too high, most of all in the magnets Fe and FeSn, at 1.7 and 2.6 times the measured."}, "notes": ["BoltzTraP2 interpolated the bands from 3750 irreducible k-points. The sums over the Fermi surface are at 300 K, without spin–orbit coupling. The plasma frequency is Drude's, unscreened. All electrons are taken to have one mean free path λ, which isn't calculated. Correlations that make electrons heavier are left out.", "These are the figures of the magnetic order that is given, and can change much with that order.", "The remaining notes are on the crystal's structure and ground state.", "A non-collinear magnetic order, of which none was calculated, may be lower.", "r²SCAN can give a metal moments that are too large, or that the real one lacks, and can choose the wrong order."], "caution": "The crystal's structure or ground state is in some doubt; see the notes after the results.", "structure": {"cell": {"a": 3.919, "c": 15.731}, "sites": [["Mg", "1a", 0, 0, 0], ["Mg", "2g", 0, 0, 0.2509], ["Mn", "1b", 0, 0, 0.5], ["Pd", "1c", 0.5, 0.5, 0], ["Pd", "1d", 0.5, 0.5, 0.5], ["Pd", "2h", 0.5, 0.5, 0.2514], ["Pd", "4i", 0, 0.5, 0.1257], ["Pd", "4i", 0, 0.5, 0.3772]], "relaxed_in": "r²SCAN", "starting_structure": "a calculated one from the Alexandria database"}, "values": {"plasma_frequency_eV": 4.93, "rms_fermi_velocity_1e5_m_per_s": 3.93, "resistivity_times_mean_free_path_1e-16_ohm_m2": 9.95, "lowest_plasma_frequency_eV": 4.62, "highest_plasma_frequency_eV": 5.08, "resistivity_times_mean_free_path_along_best_axis_1e-16_ohm_m2": 9.53, "resistivity_times_mean_free_path_along_worst_axis_1e-16_ohm_m2": 10.9, "spin_polarisation_of_current_percent": 1}, "ground_state": {"method": "r²SCAN", "program": "dft", "energy_above_hull_meV_per_atom": 8, "magnetic_order": "ferromagnetic", "kind_of_order_is_decided_in_this_method": false}, "notes_on_the_results": {"notes": ["The plasma frequency is 5.08 eV in the ab plane and 4.62 along c, with a root mean square of 4.93.", "The resistivity times λ is 9.53 × 10⁻¹⁶ Ω m² in the ab plane and 10.9 along c, with a harmonic mean of 9.95.", "The mean plasma frequency is 3.51 eV for the majority spin and 3.46 eV for the minority spin, which add in squares. In these sums the two spins have 0.37 and 0.54 states per eV and atom, with root-mean-square velocities of 4.39 and 3.58 × 10⁵ m/s. With one relaxation time, the current's spin polarisation is 1%, in favour of the majority spin.", "The remaining notes are on the crystal's structure and ground state.", "The magnetic order is undecided, since the lowest states are too close to rank with confidence."]}, "run_times": {"this_property": ["r²SCAN single point with band energies, 33 runs (16 atoms, 1,152 k-points, spin-polarised): from 42 s (bands at 44 k-points) to 2.1 min (bands at 288 k-points) on 16 vCPUs, summing to 45 min.", "BoltzTraP2, band interpolation and Boltzmann transport, 5 runs (16 atoms): from 8 s (25 bands, 44 irreducible k-points) to 25 s (25 bands, 1,377 irreducible k-points) on 4 vCPUs (AMD EPYC), summing to 79 s.", "BoltzTraP2, band interpolation and Boltzmann transport (16 atoms, 25 bands, 3,750 irreducible k-points): 88 s on 32 vCPUs (Intel Xeon).", "Together these used 13 vCPU-hours."]}}